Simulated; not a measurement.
{"formula": "Mg2NiNb2O8", "space_group": "C2/c", "property": "magnetic ground state among collinear orders", "method": {"name": "r²SCAN+U (U = 2.4 eV on Ni)", "program": "dft", "known_error": "On oxides and halides with a U in our tests, it told rightly whether a magnet has a net moment or is an antiferromagnet in 158 of 184, missed measured ordered moments by 0.3 μB on average, and gave an order to 10 of 11 that really have none. Its competing phases and elements may have used any of our builds. Put on one zero, their energies agreed within 0.13 meV per atom in nine of ten, but about one magnetic run in fifty ended in another state."}, "notes": ["The moments are spins alone, and a site's is that within a sphere whose radius is about 0.4 of its atom's shortest bond.", "A label such as O1 counts that element's sites, in the structure's order.", "In our tests on oxides of divalent Mn or Ni, the gap in r²SCAN with a U was mostly too narrow, by up to 1.8 eV."], "caution": "Some of these results are doubtful; see the notes after them.", "structure": {"cell": {"a": 18.766, "b": 5.921, "c": 5.117, "beta": 90.69}, "sites": [["Mg", "8f", 0.2292, 0.1409, 0.253], ["Ni", "4e", 0, 0.1454, 0.25], ["Nb", "8f", 0.1141, 0.3297, 0.7551], ["O", "8f", 0.0581, 0.121, 0.9155], ["O", "8f", 0.0692, 0.3878, 0.4162], ["O", "8f", 0.1868, 0.3964, 0.0415], ["O", "8f", 0.19, 0.145, 0.6142]], "relaxed_in": "r²SCAN+U (U = 2.4 eV on Ni)", "starting_structure": "a calculated one from the Materials Project"}, "values": {"magnetic_order": "ferromagnetic", "kind_of_order_is_decided_in_this_method": false, "net_moment_μB_per_formula_unit": 2.0, "magnetisation_T": 0.16, "site_moments_μB": {"Ni": 1.71, "O1": 0.05}, "list_of_orders": [{"order": "spins opposed in none of the Ni–Ni pairs at 3.08 Å, none at 4.92 Å, none at 5.92 Å and all at 9.77 Å", "energy_meV_per_magnetic_atom": 0.0}, {"order": "parallel spins", "energy_meV_per_magnetic_atom": 0}, {"order": "spins opposed in none of the Ni–Ni pairs at 3.08 Å, all at 4.92 Å, all at 5.92 Å and half at 9.77 Å", "energy_meV_per_magnetic_atom": 0.0}, {"order": "spins opposed in half of the Ni–Ni pairs at 3.08 Å, half at 4.92 Å, none at 5.92 Å and half at 9.77 Å", "energy_meV_per_magnetic_atom": 1.3}, {"order": "spins opposed in all of the Ni–Ni pairs at 3.08 Å, all at 4.92 Å, none at 5.92 Å and all at 9.77 Å", "energy_meV_per_magnetic_atom": 2.4}]}, "ground_state": {"method": "r²SCAN+U", "program": "dft", "energy_above_hull_meV_per_atom": 26}, "notes_on_the_results": {"notes": ["By their coarse meshes of k-points, the list's energies can be several meV off.", "The magnetic order is undecided, since the lowest states are too close to rank with confidence. One of them has opposed spins and no net moment, and the values are for another.", "This is the lowest state found from 11 collinear starts. The list's distances and energies, per Ni, are from rougher runs with fewer k-points, on the structure relaxed from parallel spins. With the full k-points, and relaxed only where that promised a gain, the best other state lies within 0.1 meV per Ni of it. In the rougher runs, an opposed order at +2.7 meV per Ni has a gap in r²SCAN+U that is 0.25 eV wider than parallel spins'. The list leaves out further states, from +1.3 up."]}}